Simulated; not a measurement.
{"fragment": "CH3C(CH)OH", "formula": "C3H5O", "face": "Ir(111)", "about": "Part of a network of reactions for the thermal atomic layer deposition of Ir on itself. The slab was cut from the crystal at rev-vdW-DF2's lattice (a = 3.859 Å), and is 11.1 Å thick, with its lowest 67% of atoms held. In rev-vdW-DF2's tests of this slab with Cl, CO and an adatom, a finer k-mesh than the energies' moved an energy of adsorption by up to 0.02 eV (1.0%), a wider cell (where the site was the same) by 0.05 eV (2.3%), and more held layers by 0.06 eV (2.9%), where the percentages are of those energies' mean size.", "method": "Plane-wave PAW DFT. rev-vdW-DF2 made the structures and vibrations, from starts that learned potentials proposed, and r²SCAN+rVV10, optB88-vdW and RPBE are single points on those structures. optB88-vdW is close kin to rev-vdW-DF2, so their agreement shows little, and RPBE has no dispersion, so it binds large fragments too weakly. A star marks what is adsorbed. Each fragment is alone in its cell on a clean face, where a film that grows is crowded and rough. Energies are electronic, with no zero-point energy unless they say so. The slab is Ir96, with its lowest 64 atoms held, in a cell of 1.03 nm² by 27.5 Å, with a dipole correction. Its k-mesh is 2×2 shifted for structures and 3×3 shifted for energies, which are extrapolated from a Gaussian smearing of 0.2 eV. Each energy had a search for lower electronic states. rev-vdW-DF2's also tested for a magnet, and the other methods have spin only where it found one. Free molecules and solids were relaxed in rev-vdW-DF2 too, in cells and meshes of their own, and each method has one cutoff for them and the slab. Atoms count as bonded within 1.22 times the sum of their covalent radii plus 0.1 Å, and hollows of different stacking aren't told apart. Wavenumbers are with the slab held still, so by the reduced mass the stretch of a bond to one of its atoms is too low, by up to about half where that atom is much the lighter.", "search": "The learned potential PET-MAD relaxed 56 starts, which were made by docking it at random sites. It then tried 32 changes to the lowest. Another learned potential relaxed 96 more starts. DFT relaxed 5 of the proposed structures.", "known_errors": ["Against 9 binding energies of H, O and small molecules on Ru, Rh and Ir, derived from measurements, the mean absolute error was 0.33 eV (29% of the mean size) in rev-vdW-DF2, 0.49 (43%) in r²SCAN+rVV10, 0.33 (29%) in optB88-vdW and 0.29 (25%) in RPBE. In rev-vdW-DF2, all of them were too strong. RPBE's error is mostly that of NH₃ and two alkanes, which it binds too weakly or not at all. In rev-vdW-DF2, 7 differences between them of over 0.2 eV (0.61 on average) were 25% off, and 100% had the right sign. So rev-vdW-DF2 missed our pass mark (0.2 eV and 25%, with differences under 50% off and 85% right in sign). Trends between faces are barely tested. No measured case had a halogen, a precursor or a large ligand, or was on Mo or a compound.", "A random 75 early fragments were searched again, about three times as hard and from another seed. In rev-vdW-DF2 that found a state over 0.1 eV lower (3% of a mean formation energy) in 6 of them, by at most 0.8 eV. The larger ones among them had had about 50 to 65 starts on PET-MAD, where later ones have 112."], "formation_energy_eV": {"reaction": "3 CH4(g) + H2O(g) → CH3C(CH)OH* + 4.5 H2(g)", "rev-vdW-DF2": 2.22, "r²SCAN+rVV10": 2.27, "optB88-vdW": 2.29, "RPBE": 3.77, "range": "1.55 eV, 59% of their mean size (0.07 eV without RPBE)", "signs": "agree"}, "in_rev-vdW-DF2": {"bonded": "C to 2 Ir; C to 1 Ir; O to 1 Ir", "bonds_to_the_slab_Å": {"C1–Ir(s)": [2.02, 2.21], "C3–Ir(s)": [2.13], "O8–Ir(s)": [2.25]}, "own_bonds_Å": {"C1–H2": 1.11, "C1–C3": 1.44, "C3–C4": 1.5, "C4–H5": 1.1, "C4–H6": 1.1, "C4–H7": 1.1, "C3–O8": 1.45, "O8–H9": 0.98}, "bader_charge_e": -0.19, "bader_charges_e": {"C1": -0.26, "H2": 0.06, "C3": 0.32, "C4": 0.03, "H5": 0.02, "H6": 0.02, "H7": 0.04, "O8": -1.0, "H9": 0.57}, "work_function_eV": {"clean": 5.75, "with_it": 4.79}, "d_band_centre_of_the_bonded_atoms_when_clean_eV": -2.13, "largest_move_of_a_slab_atom_Å": 0.17, "wavenumbers_cm-1": "113 137 168 228 272 282 357 480 495 605 633 732 781 951 1010 1035 1115 1164 1343 1358 1425 1428 2887 2929 2992 3033 3473", "poses_and_their_eV_above_it_on_the_structures_mesh": [["C to 2 Ir; C to 1 Ir; O to 1 Ir", 0.0], ["C to 2 Ir; C to 1 Ir", 0.05], ["C to 3 Ir; H to 1 Ir; C to 1 Ir", 0.07], ["C to 2 Ir; C to 1 Ir", 0.13]], "structure_Å": "C1 0.00 0.00 1.65; H2 -0.06 -0.95 2.21; C3 0.97 0.94 2.14; C4 1.88 0.65 3.31; H5 1.34 0.82 4.26; H6 2.78 1.28 3.28; H7 2.21 -0.40 3.27; O8 0.48 2.31 2.18; H9 1.24 2.90 2.40; Ir(s) -1.23 0.40 0.10; Ir(s) 1.58 0.42 0.16; Ir(s) 0.16 2.81 0.01"}, "doubts": ["Some of these results are doubtful; see the notes after them."], "notes_on_the_results": {"doubts": ["In DFT 1 of its 5 starts didn't stay whole, and the lowest of those became CH3C(C)OH* + H*, so this minimum may be a high and short-lived one, whose energy is no guide to how strongly the face binds it."]}, "run_times": ["a search for a fragment's poses with the learned potential PET-MAD (105 atoms): 325 s on 16 vCPUs (AMD EPYC).", "relaxations with a learned potential, and not DFT (105 atoms): 18 s on one shared H100.", "rev-vdW-DF2 relaxation of a slab, 6 runs (96 to 105 atoms): 58 to 293 s each on 16 vCPUs (AMD EPYC).", "rev-vdW-DF2 single point on a slab, with a search for lower electronic states, 4 runs (96 to 105 atoms): 30 to 457 s each on 16 vCPUs (AMD EPYC).", "r²SCAN+rVV10 single point on a slab, with a search for lower electronic states, 2 runs (96 to 105 atoms): 206 s each on 16 vCPUs (AMD EPYC).", "optB88-vdW single point on a slab, with a search for lower electronic states, 2 runs (96 to 105 atoms): 52 to 72 s each on 16 vCPUs (AMD EPYC).", "RPBE single point on a slab, with a search for lower electronic states, 2 runs (96 to 105 atoms): 39 to 62 s each on 16 vCPUs (AMD EPYC).", "rev-vdW-DF2 force constants of an adsorbate by finite differences in the DFT code, 2 runs (105 atoms): 458 to 627 s each on 16 vCPUs (AMD EPYC)."]}